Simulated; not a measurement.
{"formula": "Ni2Ge", "space_group": "P-3m1", "property": "relaxed structure and formation energy", "method": {"name": "r²SCAN", "program": "dft", "known_error": "On alloys and other crystals with few anions or none in our tests, it missed measured formation enthalpies by 0.05 eV per atom and volumes by 1.5% on average. Its competing phases and elements may have used any of our builds. Put on one zero, their energies agreed within 0.13 meV per atom in nine of ten, but about one magnetic run in fifty ended in another state."}, "notes": ["A learned potential took the relaxation's first steps, and DFT finished it. No distortion of lower symmetry was looked for, except any that an order of spins or orbitals brings, so the crystal may be unstable against one.", "The hull is built from a list of measured and predicted phases of these elements, in the same method. Most of those were relaxed by a learned potential and then loosely by DFT, which in a few left the potential's cell as it was.", "In our tests the cohesive energies of 22 transition metals missed by 0.4 eV per atom on average, and a compound carries its elements' errors in proportion.", "The states at the Fermi level are averaged over about 0.1 eV.", "The formation energy is relative to ferromagnetic fcc Ni and diamond Ge."], "structure": {"cell": {"a": 3.876, "c": 2.716}, "sites": [["Ni", "2d", "1/3", "2/3", 0.2668], ["Ge", "1a", 0, 0, 0]], "relaxed_in": "r²SCAN", "before_relaxation": {"source": "a calculated one from the Alexandria database", "space_group": "P-3m1", "cell": {"a": 3.93, "c": 2.736}, "sites": [["Ni", "2d", "1/3", "2/3", 0.2656], ["Ge", "1a", 0, 0, 0]]}}, "values": {"formation_energy_eV_per_atom": -0.15, "energy_above_hull_meV_per_atom": 111, "cohesive_energy_eV_per_atom": 4.55, "band_gap_eV": 0.0, "states_at_fermi_level_per_eV_per_atom": 0.56, "unenhanced_sommerfeld_coefficient_mJ_per_K2_per_mol_of_atoms": 1.32, "density_g_per_cm3": 8.93, "volume_Å3_per_atom": 11.78, "magnetic_order": "none", "dimensions_of_bonding": 3, "is_polar": false, "nearest_neighbours_Å": {"Ni–Ge": 2.35}, "neighbours": {"Ni": "3 Ge at 2.35 Å and 8 Ni (3 at 2.57, 3 at 2.67 and 2 at 2.72 Å)", "Ge": "6 Ni at 2.35 Å and 2 Ge at 2.72 Å"}, "lowest_mixture_of_other_formulas": [{"formula": "Ni5Ge3", "space_group": "C2/c", "share_of_atoms": 0.667, "formation_energy_eV_per_atom": -0.27, "structure_is_from": "the Materials Project"}, {"formula": "Ni3Ge", "space_group": "Pm-3m", "share_of_atoms": 0.333, "formation_energy_eV_per_atom": -0.244, "structure_is_from": "the Materials Project"}], "energy_above_that_mixture_meV_per_atom": 111}, "measured": ["Measured on Ni2Ge (Pnma): formation enthalpy -110.1 kJ/mol, or -0.3804 eV/atom.", "Measured on Ni2Ge (Pnma): formation enthalpy -111 kJ/mol.", "Measured on Ni2Ge (Pnma): formation enthalpy -26.3 kcal/mol, or -0.38 eV/atom (298 K)."], "notes_on_the_results": {"notes": ["Another structure of this formula, one from the Materials Project in space group Pnma, lies 108 meV per atom below the crystal. That structure has a formation energy of −0.258 eV per atom and 11.6 Å³ per atom, and is listed with 12 atoms in its primitive cell. On its own mesh of k-points, that structure's gap is zero in r²SCAN. The Materials Project or the COD lists a sample in that space group.", "No lower state came from starting with parallel spins."]}, "run_times": {"relaxation_and_ground_state": ["The learned potential PET-OMat, first guess at the structure, which DFT may not use (3 atoms): 10 s on 4 vCPUs (AMD EPYC).", "r²SCAN single point, 4 runs (3 atoms): from 2 s (1,125 k-points, light settings) to 3 s (1,125 k-points, spin-polarised, light settings) on 4 vCPUs (AMD EPYC), summing to 11 s.", "r²SCAN relaxation (3 atoms, 1,125 k-points, 6 steps): 5 s on 4 vCPUs (AMD EPYC).", "r²SCAN relaxation (3 atoms, 6,561 k-points, 5 steps): 11 s on 16 vCPUs (Intel Xeon).", "r²SCAN single point with band energies (3 atoms, 1,400 k-points, bands at 642 k-points): 4 s on 4 vCPUs (AMD EPYC).", "Together these used 4.9 vCPU-minutes."]}}